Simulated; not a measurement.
{"formula": "LiFeO2", "space_group": "Pna2_1", "property": "electric field gradients and quadrupole couplings", "method": {"name": "r²SCAN+U (U = 2.5 eV on Fe)", "program": "dft", "known_error": "In our tests on 74 crystals, none a known magnet or with a U, 83 quadrupole couplings lay typically 10% from the measured ones, but small ones can be far off, and in four salts with nearly degenerate d orbitals Fe's Mössbauer splittings were mostly 1.6 to 3 times too large."}, "notes": ["The gradients are for atoms at rest. Vzz is the tensor's principal value of largest size. A coupling is the size of eQVzz/h, for the isotope's tabulated quadrupole moment Q (Stone, IAEA, INDC(NDS)-0833, 2021). A site's number counts its element's sites in the structure's order.", "The gradients are those of the magnetic state, whose order, uneven filling of the orbitals or slight distortion can give a site a gradient or an asymmetry that the structure's symmetry forbids. Where it makes a site's atoms differ, the largest is given. An NQR line leaves out the hyperfine field of that order, which would split it.", "The remaining notes are on the crystal's structure and ground state.", "In our tests on oxides, the gap in r²SCAN with a U missed measured ones by 0.5 eV on average, and was about as often too wide as too narrow.", "r²SCAN+U can choose the wrong magnetic order, or give one to a crystal that really has none."], "caution": "Some of these results are doubtful; see the notes after them.", "structure": {"cell": {"a": 5.484, "b": 6.37, "c": 5.055}, "sites": [["Li", "4a", 0.0821, 0.1245, 0], ["Fe", "4a", 0.0854, 0.6262, 0.004], ["O", "4a", 0.0735, 0.6146, 0.3754], ["O", "4a", 0.0892, 0.1354, 0.3936]], "relaxed_in": "r²SCAN+U (U = 2.5 eV on Fe)", "starting_structure": "a calculated one from the Materials Cloud three-dimensional crystals database, as copied in the data set Massive Atomic Diversity"}, "values": {"sites": {"Li": {"Vzz_1e21_V_per_m2": -0.032, "asymmetry": 0.31, "Vzz_axis": "at 42° to its shortest bond (to O)", "isotope": "7Li", "quadrupole_coupling_size_MHz": 0.031, "highest_NQR_line_MHz": 0.016}, "Fe": {"Vzz_1e21_V_per_m2": -1.35, "asymmetry": 0.29}, "O1": {"Vzz_1e21_V_per_m2": 3.43, "asymmetry": 0.91, "isotope": "17O", "quadrupole_coupling_size_MHz": 2.12, "highest_NQR_line_MHz": 0.57}, "O2": {"Vzz_1e21_V_per_m2": 3.46, "asymmetry": 0.83, "isotope": "17O", "quadrupole_coupling_size_MHz": 2.14, "highest_NQR_line_MHz": 0.583}}}, "ground_state": {"method": "r²SCAN+U", "program": "dft", "energy_above_hull_meV_per_atom": 12, "magnetic_order": "antiferromagnetic"}, "notes_on_the_results": {"notes": ["Where the asymmetry is near 1, Vzz's sign and axis say little.", "The remaining notes are on the crystal's structure and ground state.", "The crystal lies 12 meV per atom above another structure of this formula, one from the Materials Project in space group I4_1/amd."]}, "run_times": {"this_property": ["r²SCAN+U single point with electric field gradients (16 atoms, 240 k-points, spin-polarised): 35 s on 16 vCPUs (AMD EPYC)."]}}